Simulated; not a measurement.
{"formula": "Ta2Se", "space_group": "P4/nmm", "property": "Raman spectrum", "method": {"name": "harmonic modes at Γ, from force constants by displacements in r²SCAN+rVV10", "program": "The DFT code, with our own scripts for the modes and their symmetries", "known_error": "In our tests on 8 metals, half of 23 measured Raman lines were met within 2.1%, but three were 13 to 15% off."}, "notes": ["The lines' areas aren't calculated.", "The k-points can move a metal's low modes far: in our tests a denser mesh raised one by half in one metal, and made a large imaginary one real in another.", "The values leave out spin–orbit coupling."], "caution": "Some of these results are doubtful; see the notes after them.", "structure": {"origin_choice": 2, "cell": {"a": 3.367, "c": 9.984}, "sites": [["Ta", "2c", 0.25, 0.25, 0.0763], ["Ta", "2c", 0.25, 0.25, 0.7605], ["Se", "2c", 0.25, 0.25, 0.3605]], "relaxed_in": "r²SCAN+rVV10", "starting_structure": "a measured one from the Crystallography Open Database"}, "values": {"lines_allowed_by_symmetry": 6, "strongest_line_cm-1": null, "strongest_line_percent_of_area": null, "strongest_line_efficiency_1e-9_per_cm_per_sr": null, "total_efficiency_1e-9_per_cm_per_sr": null, "lines": [{"frequency_cm-1": 42, "symmetry": "Eg", "kinetic_energy_and_motion": "Ta 72%, Se 28%"}, {"frequency_cm-1": 99, "symmetry": "A1g", "kinetic_energy_and_motion": "Ta 77%, Se 23%"}, {"frequency_cm-1": 163, "symmetry": "Eg", "kinetic_energy_and_motion": "Ta 96%"}, {"frequency_cm-1": 184, "symmetry": "Eg", "kinetic_energy_and_motion": "Se 67%, Ta 33%; stretches Ta–Se"}, {"frequency_cm-1": 193, "symmetry": "A1g", "kinetic_energy_and_motion": "Ta 75%, Se 25%"}, {"frequency_cm-1": 217, "symmetry": "A1g", "kinetic_energy_and_motion": "Se 53%, Ta 47%; stretches Ta–Se"}], "optical_modes_by_where_symmetry_allows_them": {"Raman": "3A1g + 3Eg", "infrared": "2A2u + 2Eu"}}, "ground_state": {"method": "r²SCAN+rVV10", "program": "dft", "energy_above_hull_meV_per_atom": 0, "magnetic_order": "none"}, "notes_on_the_results": {"notes": ["In r²SCAN+rVV10 the crystal has no gap, so any laser would be in resonance.", "A separate calculation of its harmonic spectrum, by frozen waves, found no imaginary mode at its own wavevectors.", "The remaining notes are on the crystal's structure and ground state.", "Learned potentials relaxed some other structures of this formula and put them higher, and DFT didn't calculate them, so one may still be lower."]}, "run_times": {"this_property": ["r²SCAN+rVV10 finite-difference Γ-point phonons with their ground state (6 atoms, 768 k-points): 78 s on 16 vCPUs (AMD EPYC)."]}}